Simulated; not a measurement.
{"material": "amorphous SiO₂/largely crystalline HfO₂ with an oxide layer of 75% Zr and 25% Ta", "family": "dipole layers between amorphous silica and largely crystalline hafnia", "design": {"dopant": "Zr", "codopant": "Ta", "share": 25}, "added_cations_1e14_per_cm2": {"Ta": 1.81, "Zr": 5.44}, "method": "Learned potentials made this structure. NEP89 quenched the two films, and PET-MAD relaxed them, and then, with every mass set to 25 u, melted the middle of the stack at 5000 K, held it at 3200 K for 4.5 ps, cooled it to 1400 K in 9 ps and then to 100 K, and relaxed it. r²SCAN at 500 eV (PAW, Γ point, dipole correction) then relaxed it for up to 12 steps, towards 0.12 eV/Å. Atoms tagged 0 stayed where the potentials put them, and those tagged 2 moved as one body. The undoped stacks' and crystalline oxides' values were calculated beforehand in the DFT code, with the same PAW files. A threshold shift is the vacuum step of a blank, which is the same stack with a layer of HfO₂, less this stack's.", "check_against_measurements": "This method missed its check: for six elements, differences between mean shifts were 0.32 V off, where 0.25 was allowed and predicting no change gives 0.44. That supports a large change's direction, and not its size. The other quantities are unchecked. No measured shift was compared for Zr.", "limits": "There is no silicon channel, gate metal or fixed charge, and the layer was put at the interface by hand. The potentials have no explicit long-range electrostatics. PET-MAD's energies favour large dipoles more than r²SCAN's do, so it probably exaggerates differences between layers. The slab's free faces can set its gap. The melt's height is fixed by an assumed volume for each oxide, which the added thickness mostly repeats.", "note": "This is one small glass. Its step scatters from glass to glass by 0.6 to 1.2 V, depending on the layer, so only the mean of many is a prediction. A state's shares are as the DFT code divides it among the atoms, and another division would give other shares.", "zero_of_the_shifts": "The blank only adds HfO₂ to HfO₂, which should shift nothing, yet its vacuum step lies 0.26 ± 0.05 V from that of the stack with no layer, for an unknown cause. So the zero of these shifts is unsure by about that much, and those from the blank were mostly more negative than the measured ones. This layer's mean shift is negative from the blank and positive from the stack with no layer, so the calculation doesn't show which way it moves a threshold.", "threshold_shift_of_all_cells_V": {"mean": -0.126, "standard_error": 0.059, "cells": 127, "mean_from_the_stack_with_no_layer": 0.139}, "r2SCAN": {"vacuum_step_hafnia_less_silica_eV": -0.197, "slab_gap_eV": 3.265, "highest_filled_state_shares": {"Si": 0.0, "O": 0.94, "Hf": 0.04, "Zr": 0.01, "Ta": 0.0}, "lowest_empty_state_shares": {"Si": 0.01, "O": 0.33, "Hf": 0.05, "Zr": 0.32, "Ta": 0.29}, "threshold_shift_V": -1.222, "largest_force_left_eV_per_angstrom": 0.116, "dopants": {"Ta": {"effective_coordination_number": 4.82, "oxygen_bond_angstrom": 1.934, "share_of_its_oxygens_on_Si": 0.44, "share_of_its_oxygens_on_Hf": 0.44}, "Zr": {"effective_coordination_number": 5.16, "oxygen_bond_angstrom": 2.081, "share_of_its_oxygens_on_Si": 0.46, "share_of_its_oxygens_on_Hf": 0.46}}, "Si_O_Si_bridges": 38, "oxygens_on_one_Si": 20, "O_O_bonds": 0}, "structure_from_the_learned_potentials": {"cell_angstrom": [10.5, 10.5, 29.0], "elements": "Si O O Si Si Si Si O O Si Si O Si O O O O O O Si O O Si O O O O Si O Si O Si O O O O O O Si O O O Si O Si O Si Si O Si O Si Si O O Si O O O O O O O Si O Si O O O O O O O O O Hf Hf Hf O O O Hf O Hf O Hf O Hf Hf Hf O O O Hf O O Hf Hf O O Hf Hf O O O Hf O O Hf O O Hf O O O O O Hf Hf O O Hf O O Hf O O Hf Hf O O O O O O O O O O O Hf O O O Zr O O O Zr O O O O O Zr O O Zr Zr O Ta O O O O O Ta Zr O", "tags": "0001100000110101011101100110010111110111010011111000110111100100101010101212122222122221221121121121212111221112112121221122122221112112112111221111111111111111111111111", "positions_angstrom": [[0.76, 0.581, 5.704], [4.452, 4.374, 7.87], [8.65, 3.185, 6.593], [0.91, 2.638, 17.926], [9.637, 3.846, 10.334], [4.683, 7.5, 6.403], [5.706, 1.906, 5.796], [0.191, 9.733, 6.411], [2.17, 0.05, 5.052], [8.631, 1.666, 6.004], [8.519, 8.184, 11.531], [4.514, 7.961, 10.216], [9.533, 9.768, 7.553], [4.77, 2.322, 11.908], [4.379, 6.017, 5.791], [0.354, 4.623, 11.067], [1.183, 1.844, 6.629], [2.102, 2.128, 11.132], [8.071, 4.246, 10.668], [7.051, 0.872, 14.947], [5.341, 3.475, 5.532], [5.611, 10.092, 9.173], [5.551, 6.057, 12.698], [3.704, 10.429, 7.307], [3.813, 7.754, 7.759], [4.031, 5.499, 12.635], [9.913, 8.362, 10.736], [9.352, 4.511, 7.197], [2.787, 3.875, 5.893], [2.177, 7.129, 14.267], [4.206, 8.718, 5.413], [7.45, 5.752, 10.491], [10.385, 10.008, 8.886], [8.381, 6.582, 11.507], [9.964, 2.27, 10.719], [5.866, 7.504, 13.388], [7.197, 1.58, 5.254], [7.175, 8.807, 10.791], [3.2, 4.465, 8.91], [5.984, 5.83, 11.142], [8.646, 0.603, 7.246], [3.587, 3.943, 10.386], [1.56, 3.396, 6.841], [2.054, 3.38, 8.386], [3.247, 7.597, 9.266], [2.959, 6.054, 15.208], [0.572, 9.302, 10.155], [3.651, 2.323, 10.779], [1.936, 8.477, 9.71], [7.62, 7.162, 7.552], [9.89, 1.242, 5.011], [4.726, 0.668, 8.337], [5.608, 9.163, 10.517], [4.981, 9.855, 11.849], [8.622, 8.436, 7.549], [0.661, 1.535, 11.589], [7.295, 6.545, 9.048], [3.942, 1.505, 9.446], [4.074, 0.796, 17.51], [9.582, 4.357, 8.793], [0.354, 4.46, 6.562], [8.604, 8.616, 13.066], [4.675, 0.869, 5.077], [4.265, 4.461, 6.246], [6.166, 2.152, 14.522], [3.661, 10.243, 5.681], [2.764, 5.999, 9.367], [8.454, 5.859, 6.968], [1.471, 6.416, 12.988], [5.608, 1.663, 7.414], [6.439, 9.982, 14.282], [6.298, 7.531, 6.665], [9.927, 3.22, 18.106], [6.511, 1.578, 23.987], [6.377, 7.01, 18.984], [5.073, 1.576, 22.461], [9.873, 0.074, 16.389], [10.328, 5.072, 22.457], [6.185, 10.325, 22.174], [8.956, 5.071, 23.925], [3.659, 6.832, 21.982], [10.323, 1.576, 22.458], [0.776, 1.019, 17.709], [5.07, 8.578, 22.467], [3.657, 10.33, 21.979], [7.658, 10.325, 23.559], [8.917, 3.316, 21.974], [4.238, 6.812, 19.511], [7.661, 6.824, 23.559], [7.662, 3.321, 23.557], [8.639, 1.014, 15.101], [2.41, 7.667, 19.633], [3.7, 8.582, 23.939], [2.487, 10.029, 17.087], [9.993, 1.279, 20.31], [8.911, 6.826, 21.974], [4.205, 10.298, 19.799], [0.375, 10.152, 19.442], [1.259, 8.577, 23.986], [10.192, 5.161, 20.355], [2.408, 6.826, 23.564], [3.586, 3.467, 19.868], [6.194, 3.325, 22.166], [2.319, 10.348, 19.218], [1.562, 3.16, 16.483], [8.84, 3.46, 19.747], [0.944, 3.324, 22.166], [6.517, 5.072, 23.987], [5.259, 2.452, 16.706], [2.609, 5.245, 19.128], [1.09, 6.047, 17.313], [2.41, 3.324, 23.56], [9.036, 10.37, 18.293], [4.632, 1.68, 20.328], [0.937, 6.826, 22.173], [7.663, 8.77, 20.4], [0.935, 10.327, 22.173], [8.176, 6.991, 19.976], [2.406, 10.327, 23.563], [8.952, 8.576, 23.929], [9.029, 8.912, 15.778], [7.919, 0.181, 19.947], [3.701, 1.577, 23.935], [3.666, 3.323, 21.978], [10.141, 7.299, 16.513], [6.186, 6.827, 22.175], [1.264, 5.074, 23.986], [10.322, 8.577, 22.459], [5.077, 5.074, 22.462], [1.813, 2.777, 19.242], [8.36, 6.413, 15.785], [10.409, 8.426, 20.329], [8.908, 10.327, 21.972], [7.773, 4.991, 19.066], [4.022, 8.79, 18.039], [6.512, 8.575, 23.989], [7.431, 2.093, 19.764], [4.848, 8.55, 20.47], [1.259, 1.58, 23.988], [1.331, 0.288, 15.498], [0.905, 6.518, 19.334], [3.474, 0.76, 13.789], [3.705, 5.075, 23.931], [8.951, 1.571, 23.932], [6.74, 5.808, 17.378], [6.207, 4.901, 13.642], [4.144, 9.542, 15.674], [6.517, 3.94, 16.81], [2.923, 5.017, 16.935], [6.435, 8.06, 16.429], [0.67, 9.031, 17.507], [9.43, 7.059, 18.4], [4.612, 6.032, 17.501], [4.12, 3.475, 17.95], [1.997, 2.032, 14.588], [6.125, 10.197, 18.836], [3.135, 8.312, 13.584], [7.558, 7.936, 14.62], [4.794, 3.484, 13.551], [2.584, 3.554, 13.298], [5.53, 9.533, 17.137], [0.818, 10.454, 11.253], [0.58, 1.782, 13.188], [1.012, 7.794, 15.136], [3.898, 3.125, 15.38], [4.848, 5.039, 20.374], [4.415, 9.671, 13.679], [2.11, 4.931, 11.954], [6.503, 0.7, 16.514]]}, "structure_after_r2SCAN": {"cell_angstrom": [10.5, 10.5, 29.0], "elements": "Si O O Si Si Si Si O O Si Si O Si O O O O O O Si O O Si O O O O Si O Si O Si O O O O O O Si O O O Si O Si O Si Si O Si O Si Si O O Si O O O O O O O Si O Si O O O O O O O O O Hf Hf Hf O O O Hf O Hf O Hf O Hf Hf Hf O O O Hf O O Hf Hf O O Hf Hf O O O Hf O O Hf O O Hf O O O O O Hf Hf O O Hf O O Hf O O Hf Hf O O O O O O O O O O O Hf O O O Zr O O O Zr O O O O O Zr O O Zr Zr O Ta O O O O O Ta Zr O", "tags": "0001100000110101011101100110010111110111010011111000110111100100101010101212122222122221221121121121212111221112112121221122122221112112112111221111111111111111111111111", "positions_angstrom": [[0.76, 0.581, 5.704], [4.452, 4.374, 7.87], [8.65, 3.185, 6.593], [0.482, 2.71, 17.978], [9.528, 3.815, 10.317], [4.683, 7.5, 6.403], [5.706, 1.906, 5.796], [0.191, 9.733, 6.411], [2.17, 0.05, 5.052], [8.631, 1.666, 6.004], [8.388, 8.167, 11.585], [4.407, 7.961, 10.235], [9.533, 9.768, 7.553], [4.579, 2.299, 11.961], [4.379, 6.017, 5.791], [0.197, 4.597, 11.101], [1.183, 1.844, 6.629], [1.982, 2.144, 11.074], [7.959, 4.227, 10.592], [6.688, 0.893, 15.03], [5.341, 3.475, 5.532], [5.544, 10.092, 9.229], [5.419, 5.959, 12.657], [3.704, 10.429, 7.307], [3.813, 7.754, 7.759], [3.87, 5.488, 12.599], [9.785, 8.417, 10.799], [9.352, 4.511, 7.197], [2.787, 3.875, 5.893], [1.887, 7.172, 14.3], [4.206, 8.718, 5.413], [7.355, 5.742, 10.466], [10.351, 9.993, 8.898], [8.294, 6.562, 11.478], [9.856, 2.232, 10.643], [5.736, 7.381, 13.366], [7.197, 1.58, 5.254], [7.03, 8.79, 10.868], [3.192, 4.467, 8.909], [5.88, 5.792, 11.101], [8.646, 0.603, 7.246], [3.524, 3.944, 10.389], [1.56, 3.396, 6.841], [2.054, 3.38, 8.386], [3.18, 7.594, 9.248], [2.642, 6.073, 15.232], [0.49, 9.279, 10.187], [3.542, 2.322, 10.763], [1.835, 8.43, 9.701], [7.62, 7.162, 7.552], [9.89, 1.242, 5.011], [4.726, 0.668, 8.337], [5.474, 9.171, 10.59], [4.774, 9.848, 11.896], [8.622, 8.436, 7.549], [0.552, 1.536, 11.545], [7.241, 6.556, 9.03], [3.913, 1.526, 9.427], [3.679, 0.837, 17.584], [9.582, 4.357, 8.793], [0.354, 4.46, 6.562], [8.423, 8.558, 13.13], [4.675, 0.869, 5.077], [4.265, 4.461, 6.246], [5.772, 2.144, 14.613], [3.661, 10.243, 5.681], [2.713, 5.996, 9.308], [8.454, 5.859, 6.968], [1.272, 6.463, 12.971], [5.608, 1.663, 7.414], [6.121, 10.011, 14.308], [6.298, 7.531, 6.665], [9.486, 3.27, 18.149], [6.021, 1.649, 24.049], [5.968, 7.101, 19.021], [4.583, 1.648, 22.524], [9.492, 0.148, 16.46], [9.838, 5.143, 22.519], [5.695, 10.397, 22.237], [8.466, 5.142, 23.988], [3.169, 6.903, 22.044], [9.833, 1.647, 22.52], [0.372, 1.085, 17.78], [4.58, 8.649, 22.529], [3.167, 10.401, 22.041], [7.168, 10.396, 23.621], [8.427, 3.388, 22.036], [3.8, 6.888, 19.569], [7.171, 6.896, 23.622], [7.172, 3.393, 23.619], [8.268, 1.093, 15.178], [1.958, 7.739, 19.662], [3.21, 8.653, 24.001], [2.094, 10.095, 17.149], [9.544, 1.328, 20.364], [8.421, 6.898, 22.037], [3.776, 10.376, 19.858], [-0.043, 10.202, 19.508], [0.769, 8.648, 24.048], [9.728, 5.24, 20.407], [1.918, 6.898, 23.626], [3.153, 3.534, 19.931], [5.704, 3.396, 22.228], [1.9, 10.398, 19.266], [1.16, 3.237, 16.548], [8.397, 3.53, 19.797], [0.454, 3.395, 22.228], [6.027, 5.144, 24.049], [4.857, 2.488, 16.784], [2.191, 5.309, 19.18], [0.724, 6.118, 17.34], [1.92, 3.396, 23.623], [8.629, 10.423, 18.34], [4.178, 1.754, 20.395], [0.447, 6.898, 22.235], [7.227, 8.843, 20.452], [0.445, 10.399, 22.235], [7.792, 7.094, 20.014], [1.916, 10.399, 23.625], [8.462, 8.648, 23.992], [8.696, 8.981, 15.814], [7.493, 0.251, 19.991], [3.211, 1.648, 23.998], [3.176, 3.394, 22.04], [9.787, 7.361, 16.536], [5.696, 6.899, 22.238], [0.774, 5.145, 24.049], [9.832, 8.648, 22.521], [4.587, 5.145, 22.525], [1.366, 2.871, 19.303], [8.023, 6.48, 15.796], [9.934, 8.476, 20.375], [8.418, 10.398, 22.035], [7.342, 5.065, 19.111], [3.609, 8.828, 18.064], [6.022, 8.647, 24.052], [6.989, 2.164, 19.791], [4.384, 8.618, 20.523], [0.769, 1.651, 24.05], [0.973, 0.402, 15.554], [0.486, 6.554, 19.374], [3.114, 0.827, 13.784], [3.215, 5.147, 23.994], [8.461, 1.642, 23.994], [6.329, 5.882, 17.433], [6.015, 4.758, 13.575], [3.833, 9.652, 15.702], [6.074, 4.013, 16.847], [2.528, 5.072, 16.995], [6.063, 8.092, 16.455], [0.278, 9.104, 17.536], [9.042, 7.108, 18.409], [4.203, 6.083, 17.569], [3.694, 3.508, 18.004], [1.651, 2.106, 14.635], [5.697, 10.271, 18.91], [2.889, 8.347, 13.65], [7.253, 7.988, 14.648], [4.5, 3.465, 13.594], [2.327, 3.594, 13.299], [5.154, 9.54, 17.215], [0.782, 10.452, 11.248], [0.363, 1.803, 13.127], [0.692, 7.826, 15.141], [3.519, 3.12, 15.424], [4.398, 5.112, 20.429], [4.091, 9.776, 13.719], [1.943, 4.977, 11.958], [6.122, 0.71, 16.58]]}, "run_times": ["melt and quench of 2 cells with the learned potential PET-MAD, 64 runs (169 atoms): 3,575 to 5,745 s each on 4 vCPUs (AMD EPYC).", "r²SCAN relaxation, 128 runs (169 atoms): 101 to 1,097 s each on 16 vCPUs (AMD EPYC, Intel Xeon).", "HSE06 single point, 4 runs (169 atoms): 649 to 826 s each on 16 vCPUs (AMD EPYC, Intel Xeon)."]}